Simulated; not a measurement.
{"material": "Cu(111) on MoB(112) (α-MoB structure)", "family": "metal films on borides", "design": {"metal": "Cu(111)", "substrate": "MoB(112)"}, "interface": "Cu(111) on MoB(112) (α-MoB structure)", "metal_structure": "fcc", "model": "A clean film on a clean face, at 0 K. It is strained to a common cell with at least six of its atoms to a layer, and never to a smaller one or a multiple of that, even where the two lattices match, so it usually meets the face at many different sites. The work of adhesion is the work to part them, or twice the metal's surface energy if that is less. The contact angle follows from it by the Young–Dupré equation.", "method": "r²SCAN+rVV10 with PAW at 450 eV, in the DFT code. The learned potential PET-MAD searched for the face's reconstruction and the film's placing, and DFT relaxed the lowest that it found, with the ceramic's lower half held and the film's outer layers rigid. There is no dipole correction. Each material's crystal and surface energy, and an insulator's band edges, were calculated once beforehand, and aren't among this design's timed runs.", "check_against_measurements": {"summary": "The work of adhesion was compared with published wetting, mostly read at second hand (Samsonov 1973, Passerone 2006 and 2007, and others). Nearly all is of liquid drops, whose works were divided by 0.78, the median ratio of the liquids' measured tensions to the calculated surface energies. On 18 pairs, changes were 1.21 J/m² off, against 1.36 for predicting none. All 18 were calculated to wet fully, though 13 were measured at over 90°, perhaps on oxidised faces. Each value is then twice the metal's surface energy, whatever the substrate. With one disputed pair, Cu on TiB₂, the method is no better than predicting no change. The height is unchecked. Those pairs are all on TiB₂, ZrB₂ and HfB₂, so the other borides are unchecked, as are films of Sb, Bi and compounds.", "properties": {"work of adhesion": {"bar": "missed, with an error in a change of 1.21 J/m² where at most 0.45 was allowed, and 55% of signs right where 80% were needed", "least_change_taken_as_resolved": "1.3 J/m²"}}}, "work_of_adhesion_J_per_m2": 3.46, "work_to_part_J_per_m2": 3.46, "work_to_part_before_sides_relax_J_per_m2": 3.93, "work_to_part_by_PET_MAD_J_per_m2": 2.86, "given_back_as_sides_relax_J_per_m2": {"film": 0.27, "ceramic": 0.19}, "contact_angle_degrees": 30, "metal_surface_energy_J_per_m2": 1.85, "ceramic_surface_energy_mean_of_both_faces_J_per_m2": 3.06, "first_layer_above_highest_ceramic_atom_angstrom": 1.69, "first_layer_to_nearest_ceramic_atom": {"Cu–B": {"least_angstrom": 2.01, "mean_angstrom": 2.35, "film_atoms": 14, "film_atoms_near_the_least": 9, "near_means_within_angstrom": 0.35}, "Cu–Mo": {"least_angstrom": 2.46, "mean_angstrom": 2.65, "film_atoms": 14, "film_atoms_near_the_least": 12, "near_means_within_angstrom": 0.35}}, "in_the_top_angstrom_of_a_cell_of_the_bare_face": "4 B and 4 Mo", "area_angstrom2": 77.0, "film_principal_strains": [0.009, -0.0075], "angle_as_laid_between_film_shortest_in_plane_bond_and_face_shortest_repeat_degrees": 29.6, "k_mesh": [6, 2, 1], "crystals": ["MoB is indexed in I41/amd, with a = 3.111 Å, c = 16.931 Å, as DFT relaxed it. It started from the Crystallography Open Database's entry 9008953, which PET-MAD relaxed first."], "structure_relaxed_by_PET_MAD": {"cell_angstrom": [[4.4, 0.0, 0.0], [0.0, 17.493, 0.0], [0.0, 0.0, 26.256]], "elements": ["B", "B", "B", "B", "Mo", "Mo", "Mo", "Mo", "Mo", "Mo", "Mo", "Mo", "B", "B", "B", "B", "B", "B", "B", "B", "Mo", "Mo", "Mo", "Mo", "Mo", "Mo", "Mo", "Mo", "B", "B", "B", "B", "B", "B", "B", "B", "Mo", "Mo", "Mo", "Mo", "Mo", "Mo", "Mo", "Mo", "B", "B", "B", "B", "B", "B", "B", "B", "Mo", "Mo", "Mo", "Mo", "Mo", "Mo", "Mo", "Mo", "B", "B", "B", "B", "Cu", "Cu", "Cu", "Cu", "Cu", "Cu", "Cu", "Cu", "Cu", "Cu", "Cu", "Cu", "Cu", "Cu", "Cu", "Cu", "Cu", "Cu", "Cu", "Cu", "Cu", "Cu", "Cu", "Cu", "Cu", "Cu", "Cu", "Cu", "Cu", "Cu", "Cu", "Cu", "Cu", "Cu", "Cu", "Cu", "Cu", "Cu", "Cu", "Cu", "Cu", "Cu", "Cu", "Cu", "Cu", "Cu", "Cu", "Cu", "Cu", "Cu", "Cu", "Cu", "Cu", "Cu", "Cu", "Cu"], "positions_angstrom": [[3.287, 6.449, 5.5], [3.287, 15.196, 5.5], [0.013, 2.076, 5.5], [0.013, 10.822, 5.5], [2.21, 2.667, 5.799], [2.21, 11.414, 5.799], [1.09, 7.04, 5.798], [1.09, 15.786, 5.798], [3.294, 0.04, 6.126], [3.294, 8.787, 6.126], [0.007, 4.414, 6.125], [0.007, 13.161, 6.125], [2.228, 5.077, 5.868], [2.228, 13.824, 5.868], [1.072, 0.704, 5.869], [1.072, 9.451, 5.869], [1.094, 5.819, 7.602], [1.094, 14.566, 7.602], [2.205, 1.445, 7.602], [2.205, 10.192, 7.602], [0.027, 2.12, 7.812], [0.027, 10.866, 7.812], [3.273, 6.493, 7.812], [3.273, 15.239, 7.812], [1.1, 8.232, 8.207], [1.1, 16.979, 8.207], [2.2, 3.859, 8.207], [2.2, 12.606, 8.207], [0.0, 4.54, 8.384], [0.0, 13.287, 8.384], [3.3, 0.167, 8.384], [3.3, 8.913, 8.384], [3.299, 5.263, 9.76], [3.294, 14.008, 9.754], [-0.019, 0.886, 9.762], [0.021, 9.638, 9.747], [2.186, 1.579, 9.939], [2.23, 10.329, 9.914], [1.099, 5.956, 9.937], [1.086, 14.699, 9.926], [3.302, 7.684, 10.314], [3.259, 16.421, 10.346], [0.003, 3.313, 10.368], [0.029, 12.051, 10.336], [2.196, 4.012, 10.551], [2.212, 12.737, 10.517], [1.12, 8.376, 10.521], [1.066, 17.114, 10.546], [1.102, 4.721, 12.027], [1.099, 13.442, 11.963], [2.137, 0.323, 12.01], [2.239, 9.109, 12.011], [-0.058, 1.024, 12.046], [0.055, 9.795, 12.013], [3.301, 5.445, 12.046], [3.288, 14.113, 12.024], [1.121, 7.141, 12.363], [1.002, 15.85, 12.418], [2.214, 2.762, 12.393], [2.265, 11.475, 12.359], [0.032, 3.417, 12.771], [0.09, 12.098, 12.706], [3.312, 7.839, 12.623], [3.174, 16.451, 12.664], [8.063, 2.033, 14.538], [5.999, 0.722, 14.201], [7.868, 4.45, 14.539], [5.716, 3.212, 14.713], [7.765, 6.966, 14.463], [5.633, 5.666, 14.512], [7.622, 9.556, 14.411], [5.455, 8.372, 14.615], [7.833, 12.16, 14.57], [5.464, 10.855, 14.566], [8.056, 14.671, 14.591], [5.723, 13.423, 14.12], [8.215, 17.082, 14.535], [5.97, 15.816, 14.828], [4.982, 2.014, 16.68], [7.19, 0.794, 16.536], [4.949, 4.537, 16.657], [7.192, 3.276, 16.658], [4.915, 7.028, 16.6], [7.135, 5.782, 16.6], [4.898, 9.578, 16.655], [7.117, 8.299, 16.585], [4.94, 12.094, 16.627], [7.115, 10.816, 16.568], [5.005, 14.537, 16.653], [7.148, 13.343, 16.589], [5.033, 17.081, 16.669], [7.286, 15.83, 16.745], [6.425, 2.059, 18.7], [4.225, 0.809, 18.7], [6.425, 4.558, 18.7], [4.225, 3.308, 18.7], [6.425, 7.057, 18.7], [4.225, 5.807, 18.7], [6.425, 9.556, 18.7], [4.225, 8.306, 18.7], [6.425, 12.055, 18.7], [4.225, 10.805, 18.7], [6.425, 14.554, 18.7], [4.225, 13.304, 18.7], [6.425, 17.053, 18.7], [4.225, 15.803, 18.7], [7.892, 2.059, 20.756], [5.692, 0.809, 20.756], [7.892, 4.558, 20.756], [5.692, 3.308, 20.756], [7.892, 7.057, 20.756], [5.692, 5.807, 20.756], [7.892, 9.556, 20.756], [5.692, 8.306, 20.756], [7.892, 12.055, 20.756], [5.692, 10.805, 20.756], [7.892, 14.554, 20.756], [5.692, 13.304, 20.756], [7.892, 17.053, 20.756], [5.692, 15.803, 20.756]]}, "structure_relaxed_by_DFT": {"cell_angstrom": [[4.4, 0.0, 0.0], [0.0, 17.493, 0.0], [0.0, 0.0, 26.256]], "elements": ["B", "B", "B", "B", "Mo", "Mo", "Mo", "Mo", "Mo", "Mo", "Mo", "Mo", "B", "B", "B", "B", "B", "B", "B", "B", "Mo", "Mo", "Mo", "Mo", "Mo", "Mo", "Mo", "Mo", "B", "B", "B", "B", "B", "B", "B", "B", "Mo", "Mo", "Mo", "Mo", "Mo", "Mo", "Mo", "Mo", "B", "B", "B", "B", "B", "B", "B", "B", "Mo", "Mo", "Mo", "Mo", "Mo", "Mo", "Mo", "Mo", "B", "B", "B", "B", "Cu", "Cu", "Cu", "Cu", "Cu", "Cu", "Cu", "Cu", "Cu", "Cu", "Cu", "Cu", "Cu", "Cu", "Cu", "Cu", "Cu", "Cu", "Cu", "Cu", "Cu", "Cu", "Cu", "Cu", "Cu", "Cu", "Cu", "Cu", "Cu", "Cu", "Cu", "Cu", "Cu", "Cu", "Cu", "Cu", "Cu", "Cu", "Cu", "Cu", "Cu", "Cu", "Cu", "Cu", "Cu", "Cu", "Cu", "Cu", "Cu", "Cu", "Cu", "Cu", "Cu", "Cu", "Cu", "Cu"], "positions_angstrom": [[3.287, 6.449, 5.5], [3.287, 15.196, 5.5], [0.013, 2.076, 5.5], [0.013, 10.822, 5.5], [2.21, 2.667, 5.799], [2.21, 11.414, 5.799], [1.09, 7.04, 5.798], [1.09, 15.786, 5.798], [3.294, 0.04, 6.126], [3.294, 8.787, 6.126], [0.007, 4.414, 6.125], [0.007, 13.161, 6.125], [2.228, 5.077, 5.868], [2.228, 13.824, 5.868], [1.072, 0.704, 5.869], [1.072, 9.451, 5.869], [1.094, 5.819, 7.602], [1.094, 14.566, 7.602], [2.205, 1.445, 7.602], [2.205, 10.192, 7.602], [0.027, 2.12, 7.812], [0.027, 10.866, 7.812], [3.273, 6.493, 7.812], [3.273, 15.239, 7.812], [1.1, 8.232, 8.207], [1.1, 16.979, 8.207], [2.2, 3.859, 8.207], [2.2, 12.606, 8.207], [0.0, 4.54, 8.384], [0.0, 13.287, 8.384], [3.3, 0.167, 8.384], [3.3, 8.913, 8.384], [3.298, 5.264, 9.741], [3.292, 14.006, 9.736], [-0.018, 0.888, 9.744], [0.023, 9.633, 9.725], [2.183, 1.57, 9.905], [2.228, 10.318, 9.886], [1.094, 5.95, 9.901], [1.085, 14.691, 9.895], [3.298, 7.685, 10.315], [3.255, 16.417, 10.346], [0.008, 3.314, 10.362], [0.026, 12.044, 10.33], [2.192, 4.009, 10.53], [2.197, 12.731, 10.499], [1.123, 8.369, 10.493], [1.075, 17.11, 10.525], [1.104, 4.709, 12.047], [1.104, 13.412, 11.932], [2.141, 0.299, 11.988], [2.23, 9.1, 12.033], [-0.066, 1.016, 12.001], [0.047, 9.786, 11.967], [3.311, 5.44, 12.003], [3.302, 14.104, 11.988], [1.116, 7.135, 12.338], [0.99, 15.841, 12.381], [2.228, 2.754, 12.362], [2.28, 11.465, 12.333], [0.034, 3.403, 12.764], [0.097, 12.081, 12.697], [3.322, 7.846, 12.608], [3.175, 16.435, 12.667], [8.085, 2.046, 14.466], [6.019, 0.722, 14.118], [7.875, 4.456, 14.479], [5.735, 3.214, 14.666], [7.786, 6.948, 14.402], [5.653, 5.67, 14.447], [7.611, 9.565, 14.351], [5.455, 8.39, 14.545], [7.822, 12.212, 14.522], [5.436, 10.878, 14.491], [8.068, 14.712, 14.511], [5.73, 13.444, 14.08], [8.24, 17.12, 14.483], [5.98, 15.822, 14.766], [4.981, 2.014, 16.597], [7.191, 0.802, 16.466], [4.947, 4.539, 16.579], [7.195, 3.281, 16.585], [4.917, 7.033, 16.516], [7.136, 5.784, 16.529], [4.885, 9.586, 16.564], [7.116, 8.306, 16.506], [4.934, 12.106, 16.547], [7.103, 10.825, 16.488], [4.997, 14.545, 16.567], [7.141, 13.367, 16.524], [5.036, 17.082, 16.597], [7.285, 15.845, 16.665], [6.431, 2.062, 18.603], [4.231, 0.812, 18.603], [6.431, 4.561, 18.603], [4.231, 3.311, 18.603], [6.431, 7.06, 18.603], [4.231, 5.81, 18.603], [6.431, 9.559, 18.603], [4.231, 8.309, 18.603], [6.431, 12.058, 18.603], [4.231, 10.808, 18.603], [6.431, 14.557, 18.603], [4.231, 13.308, 18.603], [6.431, 17.056, 18.603], [4.231, 15.806, 18.603], [7.898, 2.062, 20.659], [5.698, 0.812, 20.659], [7.898, 4.561, 20.659], [5.698, 3.311, 20.659], [7.898, 7.06, 20.659], [5.698, 5.81, 20.659], [7.898, 9.559, 20.659], [5.698, 8.309, 20.659], [7.898, 12.058, 20.659], [5.698, 10.808, 20.659], [7.898, 14.557, 20.659], [5.698, 13.308, 20.659], [7.898, 17.056, 20.659], [5.698, 15.806, 20.659]]}, "run_times": ["search of a film's placings with PET-MAD (120 atoms): 54 s on 16 vCPUs (Intel Xeon).", "r²SCAN+rVV10 relaxation of a slab, 5 runs (56 to 120 atoms): 28 to 398 s each on 16 vCPUs (AMD EPYC)."]}